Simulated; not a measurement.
{"formula": "Ag3Ni3PdO8", "space_group": "C2/m", "property": "Bader charges", "method": {"name": "r²SCAN+U (U = 2.4 eV on Ni), with Bader's analysis of the density", "program": "our DFT code", "known_error": "In our tests on over 100 crystals, our DFT code's and VASP's mean charges of an element differed by 0.01 e in the median, and by about 0.3 e at most, in perchlorates, where our DFT code's match a calculation with all the electrons."}, "notes": ["Sites are numbered by element in the order of the structure's list, and are given only where an element's atoms differ by 0.05 e or more.", "A Bader charge is not an oxidation state: in a salt it's usually smaller, and in an alloy it also counts how the atoms share the space.", "Our own script averages the atoms' charges, and gives any maximum of the density on a bond between two like atoms of a non-metal or metalloid to those atoms.", "Electrons between the atoms, as in an electride, count as an atom's unless the density has a maximum there.", "The remaining notes are on the crystal's structure and ground state.", "r²SCAN+U can choose the wrong magnetic order, or give one to a crystal that really has none."], "caution": "The crystal's structure or ground state is in some doubt; see the notes after the results.", "structure": {"cell": {"a": 10.426, "b": 5.776, "c": 7.438, "beta": 124.23}, "sites": [["Ag", "2a", 0, 0, 0], ["Ag", "4e", 0.25, 0.25, 0], ["Ni", "2c", 0, 0, 0.5], ["Ni", "4f", 0.25, 0.25, 0.5], ["Pd", "2d", 0, 0.5, 0.5], ["O", "4i", 0.1106, 0, 0.3386], ["O", "4i", 0.3924, 0, 0.652], ["O", "8j", 0.1454, 0.2417, 0.6701]], "relaxed_in": "r²SCAN+U (U = 2.4 eV on Ni)", "starting_structure": "a calculated one from the Alexandria database"}, "values": {"mean_charges_e": {"Ag": 0.61, "Ni": 1.44, "Pd": 1.5, "O": -0.96}, "charges_of_unlike_sites_e": {"O1": -1.0, "O2": -0.9, "O3": -0.96}, "mean_basin_volumes_Å3": {"Ag": 20.2, "Ni": 7.7, "Pd": 10.6, "O": 11.3}}, "ground_state": {"method": "r²SCAN+U", "program": "our DFT code", "energy_above_hull_meV_per_atom": 36, "magnetic_order": "ferrimagnetic", "kind_of_order_is_decided_in_this_method": false}, "notes_on_the_results": {"notes": ["The remaining notes are on the crystal's structure and ground state.", "The magnetic order is undecided, since the lowest states are too close to rank with confidence.", "The crystal comes out as a metal with its U, which suits insulators: a U favours moments, and an order of charges or orbitals that would open a gap can be missed."]}, "run_times": {"this_property": ["Our DFT code, r²SCAN+U single point with Bader charges (15 atoms, 576 k-points, spin-polarised): 1.9 min on 16 vCPUs (AMD EPYC)."]}}